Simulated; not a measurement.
{"formula": "LuNb6Cl18", "space_group": "R-3", "property": "surface energy and band edges", "of": {"face": "(0 1 -1 2)", "termination": "2 Cl, with Cl at 0.56 Å beneath it as cut"}, "method": {"name": "r²SCAN+rVV10 on a slab, with HSE06 for the band edges that are marked so", "program": "dft", "known_error": "Magnets with a gap are untested, and on ten faces of other crystals ionisation energies were on average 0.8 eV too low in r²SCAN and 0.4 eV off in HSE06, and up to 1.7 and 1.1 too low."}, "notes": ["The slab was started in the crystal's magnetic order, and no other was tried at the face.", "The band edges given are the crystal's own.", "The surface stress is rough: in our test on one face of a metal, it went from 0.8 to 1.9 N/m with the mesh and the thickness.", "The cut breaks 2.2 Nb–Cl (2.63 Å) bonds per nm², for the two new faces together.", "The slab's atoms weren't shaken in DFT, so any distortion that orders the orbitals at the face may have been missed. In our tests with a U on six faces whose ions have a choice of orbitals, shaking lowered two surface energies, by 12 and 23%.", "The slab is bare and stoichiometric. A learned potential (PET-OMat) chose its cut and starting positions, from which r²SCAN+rVV10 relaxed it, with its middle held. A reconstruction may have been missed.", "The remaining notes are on the crystal's structure and ground state.", "r²SCAN+rVV10 can choose the wrong magnetic order, or give one to a crystal that really has none."], "caution": "Some of these results are doubtful; see the notes after them.", "values": {"surface_energy_J_per_m2": 0.27, "ionisation_energy_eV": 5.29, "electron_affinity_eV": 5.06, "ionisation_energy_hse06_eV": 5.42, "electron_affinity_hse06_eV": 4.78, "work_function_eV": 5.25, "gap_at_face_eV": 0.0, "tensile_surface_stress_averaged_over_directions_N_per_m": 0.1, "outer_atoms_move_out_from_slab_middle_A": {"Cl": 0.04}}, "structure": {"cell": {"a": 9.215, "c": 25.175}, "sites": [["Lu", "3a", 0, 0, 0], ["Nb", "18f", 0.0421, 0.202, 0.5479], ["Cl", "18f", 0.0338, 0.2452, 0.9411], ["Cl", "18f", 0.0484, 0.2341, 0.3892], ["Cl", "18f", 0.0533, 0.2462, 0.1674]], "relaxed_in": "r²SCAN+rVV10", "starting_structure": "a calculated one from the Materials Project", "slab": {"atoms": 75, "thickness_A": 20.2, "surface_cell": {"a": 9.21, "b": 9.94, "gamma": 90.0}}}, "ground_state": {"method": "r²SCAN+rVV10", "program": "dft", "energy_above_hull_meV_per_atom": 0, "magnetic_order": "ferromagnetic", "kind_of_order_is_decided_in_this_method": false}, "notes_on_the_results": {"notes": ["The slab has next to no gap. That may be because its faces have states of their own, but also because its d or f electrons have filled other orbitals than in the crystal, so all its values are doubtful.", "HSE06 was run on a mesh that is coarse for a slab with no gap, so its band edges are less sure.", "The remaining notes are on the crystal's structure and ground state.", "In r²SCAN+rVV10, a gap as narrow as this crystal's is often half the real one, or less."]}, "run_times": {"this_property": ["The learned potential PET-OMat, first guess at the structure, which DFT may not use (25 atoms): 9 s on 4 vCPUs (AMD EPYC).", "The learned potential PET-OMat, screening and relaxations of candidate slabs, 5 runs: from 60 s (at most 96 atoms, 1 face) to 13 min (at most 200 atoms, 7 faces) on 16 vCPUs (AMD EPYC), summing to 22 min.", "r²SCAN+rVV10 relaxation in a fixed cell, 10 runs (spin-polarised, cell with vacuum): from 66 s (50 atoms, 9 k-points, 5 steps) to 12 min (75 atoms, 16 k-points, 6 steps) on 16 vCPUs (AMD EPYC), summing to 49 min.", "r²SCAN+rVV10 single point, 19 runs: from 27 s (50 atoms, 4 k-points, spin-polarised, cell with vacuum) to 15 min (75 atoms, 36 k-points, spin-polarised, cell with vacuum) on 16 vCPUs (AMD EPYC), summing to 66 min.", "r²SCAN+rVV10 single point (125 atoms, 24 k-points, spin-polarised, cell with vacuum): 7.0 min on 32 vCPUs (Intel Xeon).", "r²SCAN+rVV10 single point with band energies, 4 runs (spin-polarised): from 10 s (25 atoms, 16 k-points, bands at 1 k-point) to 19 min (75 atoms, 36 k-points, bands at 14 k-points, cell with vacuum) on 16 vCPUs (AMD EPYC), summing to 22 min.", "r²SCAN+rVV10 single point with band energies (125 atoms, 24 k-points, bands at 14 k-points, spin-polarised, cell with vacuum): 8.0 min on 32 vCPUs (Intel Xeon).", "HSE06 single point with band energies (25 atoms, 16 k-points, bands at 3 k-points, spin-polarised): 2.0 min on 16 vCPUs (AMD EPYC).", "PBEsol+U single point (25 atoms, 9 k-points, spin-polarised): 22 s on 4 vCPUs (AMD EPYC).", "HSE06 single point (25 atoms, 16 k-points, spin-polarised): 5.0 min on 16 vCPUs (AMD EPYC).", "HSE06 single point, 2 runs (50 atoms, cell with vacuum): 3.8 min (9 k-points) and 4.9 min (4 k-points, spin-polarised) on 16 vCPUs (AMD EPYC).", "HSE06 single point (75 atoms, 6 k-points, spin-polarised, cell with vacuum): 12 min on 32 vCPUs (Intel Xeon).", "Together these used 61 vCPU-hours.", "These runs were for 4 cuts of its faces together."]}}